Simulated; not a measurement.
{"formula": "C12H5Cl5", "space_group": "P-1", "property": "orbital make-up of the electronic states", "method": {"name": "r²SCAN+rVV10, with Löwdin's projections of the states", "program": "our DFT code", "known_error": "In our tests on 61 crystals, our DFT code and VASP agreed within 0.05 eV on a centre and 1 point on a share nine times in ten, but another choice of orbitals often changes a share by 10 to 60% of itself, and typically moves a centre by 0.1 eV, or by 0.3 for an early metal's d and 0.7 for a metal's p."}, "notes": ["Our DFT code projects the states on free atoms' orbitals, made orthogonal by Löwdin's method, and our own script averages over energy, so counts and shares are approximate.", "A shell's centre is the mean energy of the middle 80% of its filled states, over all its element's atoms, and its marks are the means around their 10% and 90% points. Its count includes its share of the bonds, so a formally empty shell has one too.", "Energies are from the valence-band top, and states are counted down to −12 eV, or −17 for C 2p and Cl 3p. A shell may have gaps between its marks, so its centre is a mean and needn't be a level. Weight in a distant band can pull a mark far out, and the centre too.", "The shares of the highest filled and the lowest empty state are means over any states that are degenerate with them. Those within 0.3 eV can differ, since a flatter band nearby can outweigh that state.", "The rest of the states lies in shells that aren't named, such as most elements' outer s, or in no orbital, as between the atoms.", "The remaining notes are on the crystal's structure and ground state.", "In a crystal of molecules, the gap in r²SCAN+rVV10 was typically 35 to 45% narrower than by G₀W₀ in our tests."], "structure": {"cell": {"a": 6.651, "b": 7.866, "c": 11.992, "alpha": 89.87, "beta": 76.73, "gamma": 84.56}, "sites": [["C", "2i", 0.0493, 0.1875, 0.2838], ["C", "2i", 0.0487, 0.2269, 0.4855], ["C", "2i", 0.1399, 0.1183, 0.1666], ["C", "2i", 0.1432, 0.1586, 0.3762], ["C", "2i", 0.1441, 0.677, 0.4974], ["C", "2i", 0.1414, 0.7129, 0.6959], ["C", "2i", 0.1581, 0.2301, 0.075], ["C", "2i", 0.1921, 0.9431, 0.1459], ["C", "2i", 0.2289, 0.1648, 0.9641], ["C", "2i", 0.2386, 0.6472, 0.5882], ["C", "2i", 0.2591, 0.8832, 0.0336], ["C", "2i", 0.2797, -0.0085, 0.9411], ["H", "2i", 0.1178, 0.366, 0.0901], ["H", "2i", 0.1754, 0.8543, 0.2156], ["H", "2i", 0.2162, 0.6893, 0.7667], ["H", "2i", 0.3348, 0.9428, 0.8542], ["H", "2i", 0.388, 0.5732, 0.5745], ["Cl", "2i", 0.1708, 0.199, 0.5964], ["Cl", "2i", 0.2533, 0.3024, 0.8497], ["Cl", "2i", 0.2664, 0.5932, 0.3633], ["Cl", "2i", 0.3155, 0.6656, 0.0061], ["Cl", "2i", 0.3838, 0.0449, 0.357]], "relaxed_in": "r²SCAN+rVV10", "starting_structure": "a measured one from the Crystallography Open Database"}, "values": {"filled_shells": {"C 2p": {"electrons_per_atom": 3.0, "centre_eV": null, "lower_mark_eV": null, "upper_mark_eV": -0.8}, "H 1s": {"electrons_per_atom": 0.7, "centre_eV": -5.64, "lower_mark_eV": -9.2, "upper_mark_eV": -3.5}, "Cl 3p": {"electrons_per_atom": 5.1, "centre_eV": -3.11, "lower_mark_eV": -6.5, "upper_mark_eV": -1.1}}, "shares_within_0.3_eV_of_the_valence_band_top_percent": {"C 2p": 72, "Cl 3p": 27, "the rest": 1}, "shares_within_0.3_eV_of_the_conduction_band_bottom_percent": {"C 2p": 88, "Cl 3p": 4, "the rest": 7}, "shares_of_the_highest_filled_state_percent": {"C 2p": 77, "Cl 3p": 22, "the rest": 1}, "shares_of_the_lowest_empty_state_percent": {"C 2p": 87, "Cl 3p": 4, "the rest": 9}}, "ground_state": {"method": "r²SCAN+rVV10", "program": "our DFT code", "energy_above_hull_meV_per_atom": 226, "magnetic_order": "none"}, "notes_on_the_results": {"notes": ["Part of C 2p lies far down, among the s bands, which pull its lower mark down to −12.4 eV, and can pull its centre too, which comes out at −5.53 eV, so neither is given as a value.", "The remaining notes are on the crystal's structure and ground state.", "Its volume ends 5% smaller than in the measured structure from which it began. The calculation leaves out thermal and zero-point expansion."]}, "run_times": {"this_property": ["Our DFT code, r²SCAN+rVV10 single point with density of states (44 atoms, 48 k-points, 315-point k-mesh for the density of states): 1.7 min on 16 vCPUs (AMD EPYC)."]}}